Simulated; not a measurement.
{"formula": "La3Si", "space_group": "Pnma", "property": "orbital make-up of the electronic states", "method": {"name": "r²SCAN, with Löwdin's projections of the states", "program": "our DFT code", "known_error": "In our tests on 61 crystals, our DFT code and VASP agreed within 0.05 eV on a centre and 1 point on a share nine times in ten, but another choice of orbitals often changes a share by 10 to 60% of itself, and typically moves a centre by 0.1 eV, or by 0.3 for an early metal's d and 0.7 for a metal's p."}, "notes": ["Our DFT code projects the states on free atoms' orbitals, made orthogonal by Löwdin's method, and our own script averages over energy, so counts and shares are approximate."], "caution": "The crystal's structure or ground state is in some doubt; see the notes after the results.", "values": {"filled_shells": null, "shares_at_the_fermi_level_percent": null}, "structure": {"cell": {"a": 8.087, "b": 9.835, "c": 6.546}, "sites": [["La", "4c", 0.0309, 0.25, 0.1299], ["La", "8d", 0.1812, 0.0519, 0.6257], ["Si", "4c", 0.3793, 0.25, 0.9167]], "relaxed_in": "r²SCAN", "starting_structure": "a calculated one from the Alexandria database"}, "ground_state": {"method": "r²SCAN", "program": "our DFT code", "energy_above_hull_meV_per_atom": 0, "magnetic_order": "antiferromagnetic"}, "notes_on_the_results": {"notes": ["A run for this analysis departs from the ground state's: a moment differs by 0.22 μB. So one of the two isn't converged, or they are in different states. For that reason its figures, which follow, don't count as the crystal's values. Filled states per atom, of the shells that this analysis covers, with their centre, and in brackets their mean energies around the 10% and the 90% mark: La 5d, 2.2 electrons at −1.11 eV (−3.80 to −0.18); La 4f, 0.1 electrons at −0.87 eV (−2.73 to −0.12); Si 3p, 3.0 electrons at −1.69 eV (−2.51 to −0.70). Energies are from the Fermi level, and states are counted down to −12 eV, or −17 for La 5d and Si 3p. A shell may have gaps between its marks, and a little weight in a distant band can pull either one far out. The d shell of La is wide enough to take in part of its neighbours' states, so its count can be too high. The f shell of La is empty in the free atom, so what is counted in it is mixed in from other states, and depends much on the projection.", "A run for this analysis departs from the ground state's: a moment differs by 0.22 μB. So one of the two isn't converged, or they are in different states. For that reason its figures, which follow, don't count as the crystal's values. States at the Fermi level, per eV and per atom of each element: La 5d 0.775, La 4f 0.071 and Si 3p 0.190. So the states there are 77% La 5d, 7% La 4f, 6% Si 3p and 10% in other orbitals. The d shell of La is wide enough to take in part of its neighbours' states, so its share can be too high. The f shell of La is empty in the free atom, so its share depends much on the projection. All the states, of both spins, per eV and atom: 0.759 at the Fermi level. Below it they average 1.159 over 0.3 eV and 1.115 over 1.5 eV, and above it 0.948 and 1.263. Within 1.5 eV of the Fermi level, and averaged over about 0.1 eV, that density is highest (1.72) at the upper end of that range. It is lowest (0.60) at −1.05 eV.", "The remaining notes are on the crystal's structure and ground state.", "DFT often gives a metal weak moments that the real one lacks, so this one's may not be real.", "In its magnetic order, a distortion shifts atoms by up to 0.05 Å, which is averaged out in the structure that is given."]}, "run_times": {"this_property": ["Our DFT code, r²SCAN single point with density of states, 3 runs (32 atoms, 280-point k-mesh for the density of states, spin-polarised): from 23 min to 39 min (both of those: 192 k-points) on 32 vCPUs, summing to 89 min."]}}